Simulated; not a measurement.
{"formula": "Cs3TeF8", "space_group": "I-42m", "property": "effective masses", "method": {"name": "r²SCAN without spin–orbit coupling or phonons, as the bare bands' conductivity masses, averaged over each edge's carriers at 300 K", "program": "The DFT code and BoltzTraP2 26.3.1"}, "notes": ["A carrier's mass is the harmonic mean over directions.", "The distance to the next band is the least at one k-point, among the states within 0.1 eV of the edge.", "The moments are held in their order, which a real crystal may have lost at 300 K. Another order, even of nearly the same energy, can halve or double a heavy mass.", "The remaining notes are on the crystal's structure and ground state.", "r²SCAN can choose the wrong magnetic order, or give one to a crystal that really has none."], "caution": "Some of these results are doubtful; see the notes after them.", "values": {"electron_mass_mₑ": 16, "electron_masses_by_direction_mₑ": {"in the ab plane": 18, "along c": 14}, "electron_density_of_states_mass_mₑ": 6.2, "effective_density_of_conduction_states_at_300_K_per_cm3": 3.9e+20, "distance_to_the_next_conduction_band_of_its_spin_eV": 4.3, "hole_mass_mₑ": 12, "hole_masses_by_direction_mₑ": {"in the ab plane": 12, "along c": 12}, "hole_density_of_states_mass_mₑ": 12, "effective_density_of_valence_states_at_300_K_per_cm3": 1.1e+21, "distance_to_the_next_valence_band_of_its_spin_eV": 2.11}, "structure": {"cell": {"a": 7.211, "c": 9.209}, "sites": [["Cs", "2a", 0, 0, 0], ["Cs", "4d", 0, 0.5, 0.25], ["Te", "2b", 0, 0, 0.5], ["F", "8i", 0.1202, 0.1202, 0.3147], ["F", "8i", 0.1945, 0.1945, 0.5645]], "relaxed_in": "r²SCAN", "starting_structure": "a calculated one from the Alexandria database"}, "ground_state": {"method": "r²SCAN", "program": "dft", "energy_above_hull_meV_per_atom": 39, "magnetic_order": "antiferromagnetic"}, "notes_on_the_results": {"notes": ["The gap of these bands, 0.52 eV, is well under HSE06's, 1.42, so their edges may be other states than the real ones, or have other shapes.", "The magnetic cell is twice as large as the crystal's primitive cell. That folds the bands, so the next band can be the same one, brought from another wavevector.", "The remaining notes are on the crystal's structure and ground state.", "Another structure of this formula, one built by analogy with a form of Cs₃BiF₈, in space group P6_3mc, lies 37 meV per atom below the crystal.", "Where a spin is spread over several atoms, as here, the gap in r²SCAN was typically about half of HSE06's in our tests.", "By the formula's charges, its Te has a partly filled s shell, so in the real crystal those ions may split into two valences, and have no moments. In our tests the lowest forms of BaBiO₃, SrBiO₃ and BiO₂ had two Bi sites and no moments."], "on_the_method": {"known_error": "We have no test on magnets or on bands as narrow as its electrons' and holes', whose masses depend strongly on the functional, and whose real carriers often hop as small polarons."}}, "run_times": {"this_property": ["r²SCAN single point with band energies, 5 runs (24 atoms, 192 k-points, spin-polarised): from 33 s (bands at 3 k-points) to 3.2 min (bands at 320 k-points) on 16 vCPUs (Intel Xeon), summing to 10 min.", "BoltzTraP2, band interpolation and Boltzmann transport (24 atoms, 4 bands, 94 irreducible k-points): 3 s on 4 vCPUs (AMD EPYC).", "Together these used 2.7 vCPU-hours."]}}